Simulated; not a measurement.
{"formula": "Y5ZnTe4", "space_group": "I4/m", "property": "electric field gradients and quadrupole couplings", "method": {"name": "r²SCAN+rVV10", "program": "dft", "known_error": "In our tests on 74 crystals, 83 quadrupole couplings of various elements lay typically 10% from the measured ones, and within 25% four times in five, though small ones can be far off."}, "notes": ["The gradients are for atoms at rest. Vzz is the tensor's principal value of largest size. A coupling is the size of eQVzz/h, for the isotope's tabulated quadrupole moment Q (Stone, IAEA, INDC(NDS)-0833, 2021). A site's number counts its element's sites in the structure's order.", "Spin–orbit coupling is left out, which can move the gradients at and beside Te. In our tests it moved some heavy elements' by next to nothing, and Bi's in Bi₂Se₃ by over half."], "caution": "Some of these results are doubtful; see the notes after them.", "structure": {"cell": {"a": 9.652, "c": 6.094}, "sites": [["Y", "2a", 0, 0, 0], ["Y", "8h", 0.2234, 0.4043, 0], ["Zn", "2b", 0, 0, 0.5], ["Te", "8h", 0.0912, 0.6942, 0]], "relaxed_in": "r²SCAN+rVV10", "starting_structure": "a calculated one from the Alexandria database"}, "values": {"sites": {"Y1": {"Vzz_1e21_V_per_m2": -7.25, "asymmetry": 0.0}, "Y2": {"Vzz_1e21_V_per_m2": -3.58, "asymmetry": 0.32}, "Zn": {"Vzz_1e21_V_per_m2": -0.47, "asymmetry": 0.0, "Vzz_axis": "along c (towards a neighbouring Y)", "isotope": "67Zn", "quadrupole_coupling_size_MHz": 1.38, "highest_NQR_line_MHz": 0.413}, "Te": {"Vzz_1e21_V_per_m2": 4.9, "asymmetry": 0.46}}}, "ground_state": {"method": "r²SCAN+rVV10", "program": "dft", "energy_above_hull_meV_per_atom": 17, "magnetic_order": "none"}, "notes_on_the_results": {"notes": ["At Y1, Y2 and Te, a coarser mesh of k-points may change the gradient by up to a quarter, or by 0.04 × 10²¹ V/m² where it is small."]}, "run_times": {"this_property": ["r²SCAN+rVV10 single point with electric field gradients, 2 runs (10 atoms): 20 s (768 k-points) and 30 s (1,440 k-points) on 16 vCPUs (AMD EPYC)."]}}